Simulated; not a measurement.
{"formula": "Ca2ScPt3Si4", "space_group": "P-4m2", "property": "plasma frequency and Fermi velocity", "method": {"name": "r²SCAN", "program": "The DFT code and BoltzTraP2 26.3.1", "known_error": "In our tests on 28 metals, its plasma frequencies missed the measured ones by 13% in the median and were mostly too high, most of all in the magnets Fe and FeSn, at 1.7 and 2.6 times the measured."}, "notes": ["BoltzTraP2 interpolated the bands from 276 irreducible k-points. The sums over the Fermi surface are at 300 K, without spin–orbit coupling. The plasma frequency is Drude's, unscreened. All electrons are taken to have one mean free path λ, which isn't calculated. Correlations that make electrons heavier are left out."], "structure": {"cell": {"a": 4.154, "c": 10.629}, "sites": [["Ca", "2g", 0, 0.5, 0.2583], ["Sc", "1a", 0, 0, 0], ["Pt", "1b", 0.5, 0.5, 0], ["Pt", "2g", 0, 0.5, 0.6178], ["Si", "1c", 0.5, 0.5, 0.5], ["Si", "1d", 0, 0, 0.5], ["Si", "2g", 0, 0.5, 0.8462]], "relaxed_in": "r²SCAN", "starting_structure": "a calculated one from the Alexandria database"}, "values": {"plasma_frequency_eV": 4.21, "rms_fermi_velocity_1e5_m_per_s": 5.2, "resistivity_times_mean_free_path_1e-16_ohm_m2": 15.1, "lowest_plasma_frequency_eV": 3.13, "highest_plasma_frequency_eV": 4.66, "resistivity_times_mean_free_path_along_best_axis_1e-16_ohm_m2": 12.4, "resistivity_times_mean_free_path_along_worst_axis_1e-16_ohm_m2": 26.5}, "ground_state": {"method": "r²SCAN", "program": "dft", "energy_above_hull_meV_per_atom": 113, "magnetic_order": "none"}, "notes_on_the_results": {"notes": ["The plasma frequency is 4.66 eV in the ab plane and 3.13 along c, with a root mean square of 4.21. On their own k-mesh, these sums have 0.46 states per eV and atom at the Fermi level.", "The resistivity times λ is 12.4 × 10⁻¹⁶ Ω m² in the ab plane and 26.5 along c, with a harmonic mean of 15.1."]}, "run_times": {"this_property": ["r²SCAN single point with band energies (10 atoms, 256 k-points, bands at 50 k-points): 19 s on 4 vCPUs (Intel Xeon).", "r²SCAN single point with band energies, 4 runs (10 atoms, 256 k-points): from 9 s (bands at 126 k-points) to 23 s (bands at 320 k-points) on 16 vCPUs, summing to 63 s.", "BoltzTraP2, band interpolation and Boltzmann transport, 3 runs (10 atoms, 7 bands): from 5 s (50 irreducible k-points) to 5 s (276 irreducible k-points) on 4 vCPUs (AMD EPYC), summing to 15 s.", "Together these used 19 vCPU-minutes."]}}